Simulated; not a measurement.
{"title": "Selective deposition: binding and first reactions of HfCl₄ [hafnium tetrachloride] on Co(0001), with a full layer of H in fcc hollows", "notation": "A star marks what is bound to the surface.", "series": [{"series": "Selective deposition: HfCl₄ [hafnium tetrachloride] on each surface", "what_changes": "the surface"}, {"series": "Selective deposition: each precursor on Co(0001), with a full layer of H in fcc hollows", "what_changes": "the precursor"}], "method": {"slab": "The slab was cut from the bulk crystal, with 4 atomic layers. The lowest 2 are held at the bulk's places. For this record DFT relaxed all but the 32 held atoms of the slab's 80 (Co₆₄H₁₆), in a periodic cell of 9.85 by 9.85 Å at 120° (0.84 nm²) that is 25 Å high.", "dft": "Plane-wave PAW DFT in our DFT code, with a cutoff of 510 eV (around which the plane waves fade out), a 3×3 mesh of k-points shifted from Γ by 0.5 and 0.5 of a step, Gaussian smearing of 0.2 eV and a dipole correction. Each gas is one molecule in a box, at the same cutoff. Structures were converged on r²SCAN+rVV10's own forces, to 0.03 eV/Å unless a doubt says otherwise, by our optimiser, in which a learned potential only chooses the next point. Each energy is then a single point with a search for lower electronic states, magnetic ones included. That search keeps the slab's magnetic order.", "search_for_poses": "Poses of the whole molecule were proposed by the learned potential PET-MAD-S 1.6.0, the learned potential PET-OMat-S 1.0.0 and another learned potential, from 288 starts and by brief heating. DFT relaxed 6 of the lowest. The bound state is the lowest that stayed whole, of those and of the reactions' own starts, and a lower one may exist.", "search_for_reactions": "The sorts of reaction were chosen by rule, from the molecule's groups and the face's sites. Each was searched with the potential PET-OMat (PET-OMat-S 1.0, learned from PBE with spin), with D3(BJ) added, from many docked starts at a few sites of each kind and from the lowest poses, by climbing from half-made bonds and by driving them. DFT followed the likeliest paths of the likeliest sorts, going by their tops and by how firmly their products are held. A product is its own path's, and a lower one may lie at another site. A saddle has a negative curvature in DFT, and was followed down on both sides. No barrier was searched for between the gas, the bound state and a path's own start. A lower path, or another reaction altogether, may exist.", "states": "All of these are r²SCAN+rVV10's, unless a key names another method. An atom's number is its place in the cell, and a bonded neighbour is any atom within about 1.3 times the sum of the covalent radii, which at a saddle can be a mere contact. Energies count from the surface before the step, with any arriving gas far away. An imaginary wavenumber is from DFT's curvature along a direction that the optimiser's model gave, so its size is a lower limit. Atoms' moments are Hirshfeld's. Where a molecule has no bound empty level, its LUMO is a state of its box. A d band's centre is taken from 10 eV below the Fermi level to 5 eV above. The dipole is the whole cell's, and is positive where its positive end is on top. Lists of vibrations hold the other atoms still, and so can give a smaller imaginary one. Positions are those of the molecule and the atoms that hold it, with the vacuum along +z."}, "known_errors": ["This method's transition states missed our check against measurements: r²SCAN+rVV10 put 18 of 19, mostly of small molecules on silicon and metals, lower against the gas than experiments do, and was off by 0.38 eV on average (76% of their mean size, or 3.7 decades in a rate at 250 °C), and rev-vdW-DF2 by 0.30 eV (59%). A second check judged r²SCAN+rVV10's mean errors by pass marks that we fixed beforehand. Its measurements are mostly of small molecules, and its desorptions mostly of weakly bound ones, near 200 K. The 55 free-energy barriers to desorption from metals were 22% off, mostly too high, which passes, but is no better than guessing one value for all (rev-vdW-DF2 was 30% off, mostly too low, and misses). Without Au and Ag r²SCAN+rVV10's error is 32%, which would miss. The 31 on bare oxides and graphite were 18% off, which passes (rev-vdW-DF2 was 29% off, and misses). The 20 prefactors of desorption were 1.5 decades off, mostly too high, which only just passes, but is no better than guessing one value for all. The 16 free-energy barriers to a first reaction on metals were 26% off, mostly too low, which misses (rev-vdW-DF2 was 26% off, mostly too low, and misses). The 14 free-energy barriers to a layer's decomposition on metals were 51% off, mostly too high, which misses, and is no better than guessing one value for all (rev-vdW-DF2 was 50% off, and misses). The worst was four times too high, in a perfect layer that left its fragments no free site, and 3 more layers gave no value. The 10 chances that a precursor reacts at a collision were 4.2 decades off, too high in 8, which misses, and is no better than guessing one value for all (rev-vdW-DF2 was 4.0 decades off, too high in 8, and misses). About half of those references are our estimates from the dose that saturates a face, whereas the calculation is for its best site. The 12 chances that H₂ or CH₄ reacts at a collision with a metal were 1.6 decades off, too high in 12, which passes (rev-vdW-DF2 was 1.0 decades off, too high in 10, and passes). The 43 full layers' densities were 27% off, which misses. On metals the outcome was right for 42 of 43 molecules that react on heating, and 18 of 27 that leave whole, which misses. Another 5 of its slowest cases hadn't ended. No rate was checked for a precursor of Mo, Ru or Hf, on a native oxide, or for any precursor on a layer.", "In r²SCAN+rVV10, 39 bound states moved by 0.02 eV on average (1% of the binding), and by 0.2 eV at most. The tops of 34 fastest reactions moved by 0.11 eV (11% of the barrier): four were lower by 0.1 to 0.5 eV, and three were higher, the worst by 0.8 and 1.2 eV. Once a slower reaction's top fell by 0.5 eV, which made it the fastest. Both searches share their potentials and their rules for sites, so they can miss the same path.", "Four cases with cobalt's spin, three of them on its oxide, were repeated in VASP as r²SCAN+rVV10 single points. Of their 14 energies, 12 agree within 0.03 eV (by 1% of their mean size, on average). The other two are 0.4 and 1.1 eV higher in VASP (32% and 24%), which kept another spin in the first, and probably another electronic state in the second. Two repeats on the metal didn't finish.", "Outside the rates, energies are electronic ones, extrapolated to no smearing, with no zero-point, thermal or entropy terms and no spin–orbit coupling. They hold for this slab and coverage, and the slab's size wasn't varied for this case.", "The face is one ideal slab, without steps, defects or impurities other than any that its description names, and it carries one such molecule in each cell.", "These are calculated steps on ideal slabs, and no forecast of whether or where a film grows, even where the methods agree. A rule that we built on such steps called 22 of 50 published cases of selective deposition rightly (44%), where always saying “no selectivity” gets 25."], "doubts": ["A ligand's leaving with one of the face's H wasn't among the sorts that were searched, and its top might be lower."], "binding": {"value": {"quantity": "adsorption energy, which is negative where it binds. With its sign turned it's the barrier to desorption, if none lies in the way of adsorption", "eV": {"r²SCAN+rVV10": -0.48, "optB88-vdW": -0.56, "rev-vdW-DF2": -0.41, "RPBE": 0.27}}, "relaxed_poses_above_the_lowest_in_r²SCAN+rVV10_eV": "0.00, 0.00, 0.01, 0.01, 0.01, 0.56 (it reacted). These are the relaxations' own energies, before any search for a lower magnetic state.", "held_by": "no bond or hydrogen bond, going by distances", "shortest_distances_Å": {"its Hf to the face's H": 3.57}, "states": {"the surface alone": {"bonded_neighbours_Å": {"Co56": "H71 1.70, H76 1.70, H75 1.70, 9 Co at 2.43 to 2.46", "H76": "Co57 1.69, Co56 1.70, Co53 1.70"}, "bader_charges_e": {"Co56": 0.28, "H76": -0.31}, "moments_muB": {"cell": 113.69, "Co56": 1.64, "H76": 0.0}, "work_function_eV": 4.83, "d_band_centres_from_the_fermi_level_eV": {"Co56": -2.13}, "cell's_moment_by_method_muB": {"r²SCAN+rVV10": 113.7, "rev-vdW-DF2": 98.8, "optB88-vdW": 98.1, "RPBE": 100.6}, "dipole_e_Å": 0.15}, "the free molecule": {"bonded_neighbours_Å": {"Hf81": "Cl85 2.30, Cl82 2.30, Cl84 2.30, Cl83 2.30", "Cl83": "Hf81 2.30"}, "bader_charges_e": {"Hf81": 2.39, "Cl83": -0.6}, "homo_lumo_gap_eV": {"r²SCAN+rVV10": 5.88}}, "the bound molecule": {"bonded_neighbours_Å": {"Co56": "H71 1.70, H75 1.70, H76 1.70, 9 Co at 2.43 to 2.47", "H76": "Co57 1.70, Co56 1.70, Co53 1.71", "Hf81": "Cl84 2.30, Cl83 2.30, Cl85 2.30, Cl82 2.30", "Cl83": "Hf81 2.30"}, "bader_charges_e": {"Co56": 0.28, "H76": -0.33, "Hf81": 2.39, "Cl83": -0.6, "sum over the atoms from the gas": -0.02}, "moments_muB": {"cell": 113.68, "Co56": 1.65, "H76": 0.0, "Hf81": 0.0, "Cl83": 0.0}, "work_function_eV": 4.84, "dipole_e_Å": 0.14}}, "vibrations": {"method": "r²SCAN+rVV10, harmonic, with imaginary wavenumbers written as negative", "moving_atoms": "Cl4Hf", "zero_point_energy_less_the_reactants_eV": 0.01, "wavenumbers_per_cm": [399, 389, 389, 380, 111, 111, 104, 100, 100, 37, 37, 28, 11, 6, 6]}, "positions_Å": "Co53 -1.23 9.24 12.03; Co56 0.00 7.12 12.03; Co57 1.23 9.24 12.04; H76 0.00 8.53 12.98; Hf81 0.04 8.57 16.54; Cl82 1.95 9.65 15.83; Cl83 0.02 6.39 15.82; Cl84 0.03 8.57 18.84; Cl85 -1.84 9.69 15.82"}, "reactions": [{"sort": "scission of its Hf–Cl bond", "equation": "HfCl₄ → HfCl₃* + Cl*", "reacting_bonds": {"where_the_path's_search_began": "with only the ligand brought to a CoH₃ bonded to nine Co", "bonds_to_break": ["Hf81–Cl85"], "pairs_that_the_search_drew_together": ["Cl85–Co50"]}, "outcome": "One saddle was found on the path.", "doubts": ["Some of these results are doubtful; see the notes after them."], "values": [{"quantity": "barrier, from the bound molecule to the highest saddle", "eV": {"r²SCAN+rVV10": 0.67, "optB88-vdW": 0.99, "rev-vdW-DF2": 0.87, "RPBE": 1.78}, "agreement": "The slab's 3 methods with dispersion span 0.32 eV, or 48% of r²SCAN+rVV10's value."}, {"quantity": "energy of the highest saddle, from the reactants apart", "eV": {"r²SCAN+rVV10": 0.18, "optB88-vdW": 0.43, "rev-vdW-DF2": 0.47, "RPBE": 2.05}}, {"quantity": "reaction energy with all the products on the surface, from the reactants apart", "eV": {"r²SCAN+rVV10": 0.1, "optB88-vdW": 0.41, "rev-vdW-DF2": 0.46, "RPBE": 2.03}}], "states": [{"state": "the path's start", "is": "a minimum", "energy_eV": 0.11, "lengths_Å": {"Hf81–Cl85": 3.0, "Cl85–Co50": 2.41}, "bonded_neighbours_Å": {"Co50": "H65 1.69, H70 1.70, H69 1.77, Cl85 2.41, 9 Co at 2.47 to 2.57, Hf81 2.94", "Hf81": "H66 2.18, H65 2.25, H70 2.26, Cl84 2.32, Cl82 2.32, Cl83 2.33, Cl85 3.00, Co50 2.94, Co62 2.99, Co51 3.00", "Cl85": "Co50 2.41, Co49 2.44, Co54 2.45, Hf81 3.00"}, "bader_charges_e": {"Co50": 0.3, "Hf81": 2.31, "Cl85": -0.56, "sum over the atoms from the gas": -0.04}, "moments_muB": {"cell": 112.88, "Co50": 1.58, "Hf81": 0.0, "Cl85": 0.13}, "work_function_eV": 5.76, "dipole_e_Å": -0.28, "other_bonds_since_the_reactants": "Co33–H69, Co37–H69, Co38–H69, Co49–Cl85, Co50–Hf81, Co51–Hf81, Co54–Cl85, Co62–Hf81 and 3 more formed"}, {"state": "the saddle", "is": "a saddle", "energy_eV": 0.18, "lengths_Å": {"Hf81–Cl85": 3.28, "Cl85–Co50": 2.41}, "imaginary_wavenumber_per_cm": 25, "bonded_neighbours_Å": {"Co50": "H65 1.67, H70 1.70, H69 1.77, Cl85 2.41, 9 Co at 2.47 to 2.56, Hf81 3.19", "Hf81": "H70 2.15, H66 2.16, Cl83 2.32, Cl84 2.32, Cl82 2.32, Co51 2.73, Co50 3.19", "Cl85": "Co50 2.41, Co49 2.42, Co54 2.43"}, "bader_charges_e": {"Co50": 0.33, "Hf81": 2.3, "Cl85": -0.55, "sum over the atoms from the gas": -0.04}, "moments_muB": {"cell": 112.76, "Co50": 1.61, "Hf81": -0.01, "Cl85": 0.14}, "work_function_eV": 5.56, "dipole_e_Å": -0.19, "other_bonds_since_the_reactants": "Co33–H69, Co37–H69, Co38–H69, Co49–Cl85, Co51–Hf81, Co54–Cl85, H66–Hf81 and H70–Hf81 formed"}, {"state": "the path's end", "is": "a minimum", "energy_eV": 0.1, "lengths_Å": {"Hf81–Cl85": 3.84, "Cl85–Co50": 2.42}, "bonded_neighbours_Å": {"Co50": "H65 1.67, H70 1.73, H69 1.76, Cl85 2.42, 9 Co at 2.47 to 2.53", "Hf81": "H66 2.24, H70 2.25, H71 2.26, Cl83 2.31, Cl84 2.31, Cl82 2.32, Co51 2.58", "Cl85": "Co49 2.38, Co54 2.41, Co50 2.42"}, "bader_charges_e": {"Co50": 0.36, "Hf81": 2.29, "Cl85": -0.54, "sum over the atoms from the gas": -0.05}, "moments_muB": {"cell": 112.53, "Co50": 1.66, "Hf81": -0.02, "Cl85": 0.14}, "work_function_eV": 5.4, "dipole_e_Å": -0.11, "other_bonds_since_the_reactants": "Co33–H69, Co37–H69, Co38–H69, Co49–Cl85, Co51–Hf81, Co54–Cl85, H66–Hf81, H70–Hf81 and 1 more formed"}], "vibrations_at_its_top": {"method": "r²SCAN+rVV10, harmonic, with imaginary wavenumbers written as negative", "moving_atoms": "H3Cl4Hf", "zero_point_energy_less_the_reactants_eV": 0.02, "wavenumbers_per_cm": [1310, 1181, 1121, 1109, 1070, 1009, 970, 965, 925, 372, 370, 363, 222, 163, 161, 138, 122, 99, 80, 76, 74, 48, 30, -18]}, "positions_Å": {"the saddle": "Co49 1.23 0.70 12.18; Co50 -0.01 2.83 12.15; Co51 -1.25 5.00 12.10; Co54 2.46 2.85 12.14; H66 -2.46 4.28 12.97; H70 -0.01 4.34 12.94; Hf81 -1.20 4.28 14.73; Cl82 -1.87 2.31 15.75; Cl83 -2.81 5.71 15.57; Cl84 0.70 5.18 15.71; Cl85 1.22 2.16 14.11", "the path's end": "Co49 1.23 0.70 12.19; Co50 0.00 2.84 12.11; Co51 -1.25 5.00 12.21; Co54 2.46 2.85 12.14; H66 -2.47 4.33 13.02; H70 -0.05 4.32 13.01; H71 -1.20 6.38 13.02; Hf81 -1.26 4.98 14.79; Cl82 -2.11 3.01 15.67; Cl83 -2.63 6.66 15.60; Cl84 0.83 5.40 15.68; Cl85 1.23 2.15 14.08"}, "notes_on_the_results": {"doubts": ["At the path's start Hf81–Cl85 parted already. No saddle was located for that, and one may lie higher."]}}], "rates": {"about": "Rates are by transition-state theory, from each named method's energies on r²SCAN+rVV10's structures, with a value for each temperature. The spread is the range of the methods' logarithms. rev-vdW-DF2 and optB88-vdW are close kin, so their agreement shows little. Gases are ideal, with their translation, rigid rotation, symmetry number and spin. Calculated vibrations are r²SCAN+rVV10's harmonic ones, of the whole molecule and of the surface's light atoms that it engages. A small imaginary one counts as real, and any under 50 cm⁻¹ is raised to that. Every site is taken to cover 0.2 nm², to match the calculated one, to ignore its neighbours and to trap each molecule that strikes it while it's empty. Desorption follows from that by detailed balance. “At once” marks a constant over kT/h, about 10¹³ s⁻¹, where this theory fails and no spread is given. A reaction's rate is how fast an unreacted site is converted for good, if that were its only reaction. A product can fall back until its by-product leaves, or until a further step uses it up, which is assumed to take a second. Only the time that a site spends unreacted is counted, so a rate can exceed that step's. The rate includes the wait for a molecule, so it can't exceed the collisions, and methods that all reach that limit may still differ on the barrier. Tunnelling, other conformers and a weakly bound molecule's free gliding are left out, so the spread isn't the whole error. These are single steps on an ideal face, and not rates of growth.", "celsius": [150, 250, 350, 450], "gas_pressure_Pa": 10, "log10_collisions_with_a_site_per_second": [4.2, 4.1, 4.1, 4.0], "the_whole_molecule": {"vibrations": "calculated", "entropy_of_adsorption_J_per_mol_K_at_250_C_and_1_bar": -157, "desorption": {"log10_prefactor_per_second_at_250_C": 16.1, "arrhenius_activation_energy_eV_at_250_C": {"r²SCAN+rVV10": 0.37, "optB88-vdW": 0.44}, "log10_rate_constant_per_second": {"r²SCAN+rVV10": [11.6, 12.5, 13.1, "at once"], "rev-vdW-DF2": [12.6, "at once", "at once", "at once"], "optB88-vdW": [10.8, 11.8, 12.5, 12.9], "spread": [1.8, null, null, null]}}, "log10_share_of_sites_taken_if_it_did_not_react": {"r²SCAN+rVV10": [-7.5, -8.4, -9.0, -9.4], "rev-vdW-DF2": [-8.4, -9.1, -9.6, -9.9], "optB88-vdW": [-6.6, -7.7, -8.4, -8.9], "spread": [1.8, 1.4, 1.2, 1.0]}}, "reactions": [{"equation": "HfCl₄ → HfCl₃* + Cl*", "note": "By r²SCAN+rVV10 at 150 °C its product mostly falls back, so its rate rests on the assumed further step, and would be higher if that is quicker, as when its parts move apart on the metal or one of them desorbs.", "vibrations": "calculated", "over_its_transition_state_from_the_bound_molecule": {"log10_prefactor_per_second_at_250_C": 11.4, "arrhenius_activation_energy_eV_at_250_C": {"r²SCAN+rVV10": 0.67, "rev-vdW-DF2": 0.87, "optB88-vdW": 0.99}, "log10_rate_constant_per_second": {"r²SCAN+rVV10": [3.4, 4.9, 6.0, 6.7], "rev-vdW-DF2": [1.0, 3.0, 4.3, 5.3], "optB88-vdW": [-0.4, 1.9, 3.4, 4.5], "spread": [3.8, 3.0, 2.6, 2.2]}}, "log10_reverse_rate_constant_per_second": {"r²SCAN+rVV10": [11.1, 11.3, 11.4, 11.5], "rev-vdW-DF2": [12.0, 12.1, 12.1, 12.1], "optB88-vdW": [11.9, 11.9, 12.0, 12.0], "spread": [0.9, 0.8, 0.7, 0.6]}, "log10_rate_of_first_reaching_its_product_per_site_per_second": {"r²SCAN+rVV10": [-4.0, -3.4, -3.0, -2.7], "rev-vdW-DF2": [-7.4, -6.2, -5.3, -4.6], "optB88-vdW": [-7.0, -5.8, -5.0, -4.4], "spread": [3.4, 2.8, 2.3, 1.9]}, "log10_rate_per_site_per_second": {"r²SCAN+rVV10": [-15.2, -14.8, -14.4, -14.2], "rev-vdW-DF2": [-19.5, -18.2, -17.3, -16.7], "optB88-vdW": [-18.9, -17.7, -16.9, -16.4], "spread": [4.3, 3.4, 2.9, 2.5]}}]}, "run_times": ["placing of the adsorbate's starts, by geometry alone: 3 s on 4 vCPUs (AMD EPYC).", "relaxations with a learned potential, and not DFT, 2 runs (85 atoms): 1 to 15 s each on one shared H100.", "anneals by molecular dynamics, and relaxations with a learned potential, and not DFT, 2 runs (85 atoms): 36 to 77 s each on one shared H100.", "search for poses with the learned potential PET-MAD-S 1.6.0 and D3 (85 atoms): 563 s on 16 vCPUs (Intel Xeon).", "search for poses with the learned potential PET-OMat-S 1.0.0 and D3 (85 atoms): 319 s on 16 vCPUs (Intel Xeon).", "r²SCAN+rVV10 relaxation in our DFT code, with the learned potential PET-OMat choosing the steps, 9 runs (80 to 85 atoms): 467 to 2,344 s each on 16 vCPUs (AMD EPYC, Intel Xeon).", "r²SCAN+rVV10 single point in our DFT code, with a search for lower electronic states, 7 runs (80 to 85 atoms): 473 to 1,731 s each on 16 vCPUs (AMD EPYC, Intel Xeon).", "r²SCAN+rVV10 relaxation of a molecule in our DFT code, with the learned potential PET-MAD choosing the steps (5 atoms): 25 s on 8 vCPUs (AMD EPYC).", "r²SCAN+rVV10 single point of a molecule in our DFT code, with a search for lower electronic states (5 atoms): 30 s on 8 vCPUs (AMD EPYC).", "search for the step's paths with the learned potential PET-OMat and D3(BJ) (85 atoms): 2,012 s on 16 vCPUs (AMD EPYC).", "r²SCAN+rVV10 search for saddles and their ends in our DFT code, with the learned potential PET-OMat choosing the steps (85 atoms): 4,646 s on 32 vCPUs (Intel Xeon).", "rev-vdW-DF2 single point of a molecule in our DFT code, with a search for lower electronic states (5 atoms): 24 s on 8 vCPUs (AMD EPYC).", "optB88-vdW single point of a molecule in our DFT code, with a search for lower electronic states (5 atoms): 24 s on 8 vCPUs (AMD EPYC).", "RPBE single point of a molecule in our DFT code, with a search for lower electronic states (5 atoms): 12 s on 8 vCPUs (AMD EPYC).", "rev-vdW-DF2 single point in our DFT code, with a search for lower electronic states, 2 runs (80 to 85 atoms): 245 to 731 s each on 16 vCPUs (AMD EPYC, Intel Xeon).", "optB88-vdW single point in our DFT code, with a search for lower electronic states, 2 runs (80 to 85 atoms): 145 to 281 s each on 16 vCPUs (AMD EPYC).", "RPBE single point in our DFT code, with a search for lower electronic states, 2 runs (80 to 85 atoms): 123 to 204 s each on 16 vCPUs (AMD EPYC).", "rev-vdW-DF2 single points on 3 structures in our DFT code, with a search for lower electronic states (85 atoms): 1,340 s on 16 vCPUs (Intel Xeon).", "optB88-vdW single points on 3 structures in our DFT code, with a search for lower electronic states (85 atoms): 622 s on 16 vCPUs (AMD EPYC).", "RPBE single points on 3 structures in our DFT code, with a search for lower electronic states (85 atoms): 840 s on 16 vCPUs (Intel Xeon).", "r²SCAN+rVV10 force constants by finite differences in our DFT code, 5 runs (80 to 85 atoms): 1,454 to 4,724 s each on 16 vCPUs (AMD EPYC).", "r²SCAN+rVV10 force constants by finite differences in our DFT code (5 atoms): 136 s on 8 vCPUs (Intel Xeon)."]}